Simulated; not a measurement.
{"formula": "Cs2Rb2Sb2O5", "space_group": "Cm", "property": "Bader charges", "method": {"name": "r²SCAN+rVV10, with Bader's analysis of the density", "program": "our DFT code", "known_error": "In our tests on over 100 crystals, our DFT code's and VASP's mean charges of an element differed by 0.01 e in the median, and by about 0.3 e at most, in perchlorates, where our DFT code's match a calculation with all the electrons."}, "notes": ["A Bader charge is not an oxidation state: in a salt it's usually smaller, and in an alloy it also counts how the atoms share the space.", "Our own script averages the atoms' charges, and gives any maximum of the density on a bond between two like atoms of a non-metal or metalloid to those atoms.", "The values leave out spin–orbit coupling.", "The remaining notes are on the crystal's structure and ground state.", "The gap in r²SCAN+rVV10 is typically 20 to 30% too narrow, by our tests."], "structure": {"cell": {"a": 10.288, "b": 6.754, "c": 7.919, "beta": 98.64}, "sites": [["Cs", "2a", 0, 0, 0], ["Cs", "2a", 0.3271, 0, 0.3535], ["Rb", "2a", -0.0003, 0, 0.5105], ["Rb", "2a", 0.6593, 0, 0.6508], ["Sb", "2a", 0.3585, 0, 0.8433], ["Sb", "2a", 0.6574, 0, 0.1919], ["O", "2a", 0.5468, 0, 0.9611], ["O", "4b", 0.0834, 0.2827, 0.2993], ["O", "4b", 0.3773, 0.2193, 0.6962]], "relaxed_in": "r²SCAN+rVV10", "starting_structure": "a calculated one from the Open Quantum Materials Database"}, "values": {"mean_charges_e": {"Cs": 0.82, "Rb": 0.85, "Sb": 1.68, "O": -1.34}, "mean_basin_volumes_Å3": {"Cs": 35.3, "Rb": 26.9, "Sb": 28.1, "O": 18.3}}, "ground_state": {"method": "r²SCAN+rVV10", "program": "our DFT code", "energy_above_hull_meV_per_atom": 14, "magnetic_order": "none"}, "run_times": {"this_property": ["Our DFT code, r²SCAN+rVV10 single point with Bader charges (11 atoms, 144 k-points): 19 s on 16 vCPUs (Intel Xeon)."]}}